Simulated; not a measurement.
{"fragment": "RuOF4", "formula": "RuOF4", "covered_by": "H*, 12 in the cell, or 11.8 a nm²", "face": "Ru(0001)", "about": "Part of a network of reactions for the thermal atomic layer deposition of Ru on itself. The slab was cut from the crystal at rev-vdW-DF2's lattice (a = 2.711, c = 4.276 Å), and is 6.4 Å thick, with its lowest 50% of atoms held. In rev-vdW-DF2's tests of this slab with Cl, CO and an adatom, a finer k-mesh than the energies' moved an energy of adsorption by up to 0.01 eV (0.5%), a wider cell (where the site was the same) by 0.01 eV (0.6%), and more held layers by 0.07 eV (3.3%), where the percentages are of those energies' mean size.", "method": "Plane-wave PAW DFT in our DFT code. rev-vdW-DF2 made the structures and vibrations, from starts that learned potentials proposed, and r²SCAN+rVV10, optB88-vdW and RPBE are single points on those structures. optB88-vdW is close kin to rev-vdW-DF2, so their agreement shows little. RPBE has no dispersion, so it binds large fragments too weakly, to the slab and to each other. A star marks what is adsorbed. Energies are electronic, with no zero-point energy unless they say so. PET-MAD ran with D3 dispersion. The slab is Ru64, with its lowest 32 atoms held, in a cell of 1.02 nm² by 22.5 Å, with a dipole correction. Its k-mesh is 2×2 shifted for structures and 3×3 shifted for energies, which are extrapolated from a Gaussian smearing of 0.2 eV. Each energy had a search for lower electronic states. rev-vdW-DF2's also tested for a magnet, and the other methods have spin only where it found one. In a bond or a structure the slab's atoms are marked (s) and the layer's (l), and z is from the slab's highest atom under the layer alone. Atoms count as bonded within 1.22 times the sum of their covalent radii plus 0.1 Å, and hollows of different stacking aren't told apart. Wavenumbers are with the slab held still, so by the reduced mass the stretch of a bond to one of its atoms is too low, by up to about half where that atom is much the lighter. The layer is held still too, so the stretch of a heavy atom's bond to one of its light atoms can be several times too low. The layer's copies are spectators, and whatever the equation names is added to them. Every structure has that same count, which stay whole on the slab but are arranged anew, and its energy is taken against the layer alone, as its own search arranged it, which needn't be the lowest way. What is added can squeeze the spectators into the rest of a small cell, which can cost more than on a wide face at this coverage. Only a metal atom that is added, bare or in a complex, may bond to spectators, and not if one of its ligands is their like. Any other bond to one counts as another species, and so as another step. Whether such a layer would form, or last at a process's temperature, isn't tested here.", "the_layer_alone_in_rev-vdW-DF2": {"copies_by_their_bonds": {"H to 3 Ru": 12}}, "known_errors": ["Against 9 binding energies of H, O and small molecules on Ru, Rh and Ir, derived from measurements, the mean absolute error was 0.33 eV (29% of the mean size) in rev-vdW-DF2, 0.49 (43%) in r²SCAN+rVV10, 0.33 (29%) in optB88-vdW and 0.29 (25%) in RPBE. In rev-vdW-DF2, all of them were too strong. RPBE's error is mostly that of NH₃ and two alkanes, which it binds too weakly or not at all. In rev-vdW-DF2, 7 differences between them of over 0.2 eV (0.61 on average) were 25% off, and 100% had the right sign. So rev-vdW-DF2 missed our pass mark (0.2 eV and 25%, with differences under 50% off and 85% right in sign). Trends between faces are barely tested. No measured case had a halogen, a precursor or a large ligand, or was on Mo or a compound.", "In all 26 whole reactions that were checked against tabulated enthalpies (of metal halides, carbonyls and RuO₄), all four methods put the way from the gaseous precursor to the film too far uphill, by a mean 1.6 to 1.9 eV a molecule (47% to 57% of the mean size). Their spread doesn't show this error, and how it's shared among the steps is unknown.", "That check is of clean faces. Among spectators only two values were checked, water's binding among O on Ru and CO's barrier to burning among O on Rh (with 0.44 of a layer, against the measured 0.5), and the mean absolute error was 0.18 eV (20% of the mean size) in rev-vdW-DF2, 0.33 (37%) in r²SCAN+rVV10, 0.18 (21%) in optB88-vdW and 0.27 (30%) in RPBE. These are too few for a pass.", "A lower arrangement may exist. A fragment that is no step's reactant has seldom had such a start.", "Of 161 random states and tops on covered faces, a search twice as long from another seed found one lower by over 0.1 eV for 29 (18%), by 1.12 eV at most, and only a higher one for 25. It found one for 1 of the 2 that had none.", "In 14 random cases with no spin in the narrower cells, VASP's r²SCAN+rVV10 gave the saddles' heights over their two ends within 0.008 eV of this program's on average (1.0% of their mean size), and 0.04 eV at worst."], "search": "The learned potential PET-MAD relaxed 56 starts, and then 32 changes to the lowest. The starts brought the free molecule down onto the layer or into a hole in it, or took its poses from the clean face, so a lower form may lie behind a barrier. Another learned potential relaxed the lowest again. DFT relaxed 4 of the proposed structures.", "reaction": "RuOF4(g) → RuOF4*", "its_energy_eV": {"covered": {"rev-vdW-DF2": -3.05, "r²SCAN+rVV10": -3.66, "optB88-vdW": -3.12, "RPBE": -1.27, "range": "2.39 eV, 86% of their mean size (0.61 eV without RPBE)", "signs": "agree"}, "clean": {"rev-vdW-DF2": -4.61, "r²SCAN+rVV10": -5.4, "optB88-vdW": -4.69, "RPBE": -2.98}}, "rise_from_the_clean_face_eV": {"rev-vdW-DF2": 1.56, "r²SCAN+rVV10": 1.74, "optB88-vdW": 1.57, "RPBE": 1.71, "range": "0.18 eV, 11% of their mean size (0.18 eV without RPBE)", "signs": "agree"}, "entrance": "PET-MAD pressed the molecule through the layer onto the slab and lifted it off in several ways, and DFT relaxed only the highest point of the lowest one or two, with the height of its centre held and springs that keep its bonds from stretching far, which can raise it. A point whose layer then moved by over 0.8 Å is passed over, so the easiest way in may be lower. It lay 2.1 Å from the slab, and at -1.10 eV against the free molecule in rev-vdW-DF2. So no clear barrier over the gas was seen, but the potential may hide one further in. In rev-vdW-DF2 it takes 0.7 eV/Å to hold it there, so it's on a steep slope, and the top lies elsewhere.", "in_rev-vdW-DF2": {"bonded": "Ru to 3 Ru; F to 1 Ru (×3); O to 2 Ru", "bonded_on_the_clean_face": "Ru to 3 Ru; F to 1 Ru (×3); O to 2 Ru", "bonds_to_the_slab_Å": {"Ru1–Ru(s)": [2.5, 2.61, 2.72], "F2–Ru(s)": [2.18], "F3–Ru(s)": [2.21], "F5–Ru(s)": [2.13], "O6–Ru(s)": [1.98, 2.2]}, "own_bonds_Å": {"Ru1–F2": 2.02, "Ru1–F3": 2.04, "Ru1–F4": 1.89, "Ru1–F5": 1.97, "Ru1–O6": 1.96}, "bader_charge_e": -1.62, "bader_charges_e": {"Ru1": 1.49, "F2": -0.6, "F3": -0.61, "F4": -0.52, "F5": -0.58, "O6": -0.81}, "work_function_eV": {"the_layer_alone": 5.26, "with_it": 6.52}, "wavenumbers_cm-1": "82 92 112 150 166 174 190 225 267 290 302 330 410 443 468 514 536 603", "to_the_nearest_spectators_Å": ["F2–H(l) 2.16", "F5–H(l) 2.17", "O6–H(l) 2.34"], "structure_Å": "Ru1 0.00 0.00 2.00; F2 0.78 1.85 2.15; F3 -1.79 0.98 2.07; F4 -0.18 -0.12 3.87; F5 1.80 -0.80 2.12; O6 -0.73 -1.77 1.58; Ru(s) -1.15 -0.78 -0.08; Ru(s) 1.68 -0.73 0.00; Ru(s) 0.30 1.69 0.03; Ru(s) -2.38 1.58 0.03; Ru(s) 0.27 -3.03 0.08; H(l) 0.24 3.68 1.15; H(l) 3.48 -1.78 1.15; H(l) -1.05 -4.03 1.05"}, "run_times": ["a search for a fragment's layers with the learned potential PET-MAD (88 atoms): 776 s on 16 vCPUs (AMD EPYC).", "anneals by molecular dynamics, and relaxations with a learned potential, and not DFT (76 atoms): 118 s on one shared H100.", "relaxations with a learned potential, and not DFT, 2 runs (76 to 82 atoms): 1 to 2 s each on one shared H100.", "rev-vdW-DF2 relaxation of a slab in our DFT code, 8 runs (76 to 82 atoms): 24 to 533 s each on 16 vCPUs (AMD EPYC, Intel Xeon).", "rev-vdW-DF2 single point on a slab in our DFT code, with a search for lower electronic states, 7 runs (76 to 82 atoms): 15 to 1,295 s each on 16 vCPUs (AMD EPYC, Intel Xeon).", "a search for a fragment's poses with the learned potential PET-MAD (70 atoms): 624 s on 16 vCPUs (AMD EPYC).", "a search for a fragment's poses among spectators with the learned potential PET-MAD (82 atoms): 752 s on 16 vCPUs (Intel Xeon).", "r²SCAN+rVV10 single point on a slab in our DFT code, with a search for lower electronic states, 4 runs (76 to 82 atoms): 101 to 835 s each on 16 vCPUs (AMD EPYC, Intel Xeon).", "optB88-vdW single point on a slab in our DFT code, with a search for lower electronic states, 4 runs (76 to 82 atoms): 32 to 336 s each on 16 vCPUs (AMD EPYC, Intel Xeon).", "RPBE single point on a slab in our DFT code, with a search for lower electronic states, 4 runs (76 to 82 atoms): 26 to 243 s each on 16 vCPUs (AMD EPYC, Intel Xeon).", "rev-vdW-DF2 force constants of an adsorbate by finite differences in our DFT code (82 atoms): 823 s on 16 vCPUs (Intel Xeon).", "rev-vdW-DF2 relaxation with a molecule's height held in our DFT code, with the learned potential PET-MAD choosing the steps (82 atoms): 432 s on 16 vCPUs (Intel Xeon)."]}